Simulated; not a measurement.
{"material": "LaZnSn", "space_group": "P6_3/mmc (194)", "method": "Plane-wave PAW DFT in our DFT code, on a perfect, fully ordered crystal, which may really be disordered, or stable only at another pressure or temperature. The main method, r²SCAN, relaxed it at 0 K within its space group, and searched its primitive cell for a lower electronic or magnetic state. Its Fermi surface is in r²SCAN, PBEsol, LAK (the meta-GGA of Lebeda, Aschebrock and Kümmel), HSE06 and r²SCAN with spin–orbit coupling, all from that structure and any moments, with no further search. Spin–orbit coupling is left out unless it's named. The interpolated bands were cut into sheets at a row of energies, for a thermal mean at 295 K, and Chambers's formula was summed over the electrons' semiclassical orbits on them, without magnetic breakdown. Except in any section on phonons, the scattering isn't calculated. Every state is assumed to have either the same mean free path λ or the same relaxation time, whose size then cancels from the weak-field Hall coefficient. In r²SCAN with spin–orbit coupling the sheets are the program's coarser ones, since the run with the usual ones failed. The Hall tensors for assumed scattering in r²SCAN with spin–orbit coupling, at 295 K, and any bands' parts of them, come instead from further runs, in which our own code summed the weak-field limit of Chambers's formula over the sheets' triangles, with no orbits. Those sheets were cut at the usual accuracy, though in r²SCAN with spin–orbit coupling without the program's optional refinement.", "definitions": "The Hall tensor R is that of E = (R B) × J, and is negative for electrons. Its mean is a third of its trace. The Hall density is 1/|eR|, from that mean, and counts the carriers only for a single round pocket. ρλ is the resistivity times an equal path, and its mean is that of the mean conductivity. The Hall mobility is the size of the mean R over the mean resistivity, so in an anisotropic metal it mixes directions. It's left out where the anisotropy is extreme, or puts it above the mobility for every choice of axes. The ballistic conductance is per area of the named plane. x lies along a, y in the plane of a and b, and z at right angles to both.", "tests": "Our tests, as shares of a Hall tensor's largest component (or of 0.5e-10 m³/C, if that is more), for assumed scattering: in the main method, finer meshes and sheets moved about 4,000 metals' tensors at 0 K by a median 0.3%, about one in 100 by over 10%, and the worst by 56%. Our own sum over the triangles stands in for the orbits where the usual sheets failed, where ρλ differs over tenfold between directions, or where the tensors at 0 and 295 K lie very far apart. In PBEsol, VASP with BoltzTraP2 repeated 131 cells of up to 8 atoms within a median 2.5% for equal paths and 5% for equal times, though a tenth were over about 20% off, and the worst 73%. The finer settings moved the mean transverse magnetoresistance at 100 T nm by a median 0.3% of itself and up to 20%, where it's over 0.001%. HSE06's k-mesh is twice as coarse as the others', and neither it nor the phonons' meshes were tested.", "lab_check": "Our Hall coefficients missed their lab check, which was fixed beforehand for equal paths. In 15 nonmagnetic compounds at room temperature, two of them silicides and none an aluminide, the main method's differed from the measured ones by a median 59%, with one sign wrong, and 5 of 14 elements' signs were wrong too. For equal times the compounds' differed by 57%, with no sign wrong. With the phonons' own scattering they differed by 39%, with no sign wrong, in the 14 that gave a value. Most of the measurements are of films or were read off figures, and three doubtful ones were left out. Other studies of three of our worst misses, which we looked for only afterwards, differ from those used by up to tenfold and lie nearer to ours, so these figures may overstate our errors up to twofold.", "doubts": ["Some of these results are doubtful; see the notes after them."], "with_the_phonons'_scattering": "Its phonons weren't calculated, so its stability is unchecked too.", "Hall_coefficient_at_295_K_for_assumed_scattering_1e-10_m3_C": {"r²SCAN": {"equal_mean_free_paths": {"field along a": -34.3, "field along c": -13.0, "mean": -27.2}, "equal_relaxation_times": {"field along a": 1.14, "field along c": 16.2, "mean": 6.15}}, "PBEsol": {"equal_mean_free_paths": {"field along a": -20.1, "field along c": -4.1, "mean": -14.8}, "equal_relaxation_times": {"field along a": -0.157, "field along c": 18.8, "mean": 6.16}}, "LAK": {"equal_mean_free_paths": {"field along a": -26.4, "field along c": -5.86, "mean": -19.5}, "equal_relaxation_times": {"field along a": 3.44, "field along c": 22.7, "mean": 9.87}}, "HSE06": {"equal_mean_free_paths": {"field along a": -23.8, "field along c": -4.47, "mean": -17.4}, "equal_relaxation_times": {"field along a": 8.6, "field along c": 26.6, "mean": 14.6}}, "r²SCAN with spin–orbit coupling": {"equal_mean_free_paths": {"field along a": -32.3, "field along c": -10.8, "mean": -25.1}, "equal_relaxation_times": {"field along a": 6.85, "field along c": 22.3, "mean": 12.0}}}, "its_mean_for_equal_paths": {"sign": "All 5 methods with a value have it negative, though they share that assumption.", "range_across_methods_1e-10_m3_C": 12.4, "as_percent_of_their_mean_size": 60.0, "equal_times_give_the_opposite_sign_in": ["r²SCAN", "PBEsol", "LAK", "HSE06", "r²SCAN with spin–orbit coupling"]}, "by_band_in_r²SCAN_for_equal_paths": {"about": "The bands near the Fermi level, upwards in energy, but for those with next to no part. Two that a screw axis sticks together on a face of the zone count as one.", "bands": [{"percent_of_the_conductivity": 0.5, "part_of_the_mean_Hall_coefficient_1e-10_m3_C": 1.79}, {"percent_of_the_conductivity": 38.5, "part_of_the_mean_Hall_coefficient_1e-10_m3_C": 24.7}, {"percent_of_the_conductivity": 61.0, "part_of_the_mean_Hall_coefficient_1e-10_m3_C": -53.7}]}, "magnetoresistance": {"about": "The rise of the resistivity in a field, in % and to no finer than 0.001, for equal paths. It depends only on the field times the path. A mean is over fields and currents along x, y and z. These values have no lab check.", "transverse_mean": {"r²SCAN": {"100 T nm": 1.4, "1000 T nm": 73.0}, "PBEsol": {"100 T nm": 1.4, "1000 T nm": 66.0}, "LAK": {"100 T nm": 1.4, "1000 T nm": 71.0}, "HSE06": {"100 T nm": 1.4, "1000 T nm": 72.0}, "r²SCAN with spin–orbit coupling": {"100 T nm": 2.9, "1000 T nm": 88.0}}, "longitudinal_mean": {"r²SCAN": {"100 T nm": 0.18, "1000 T nm": 6.7}, "PBEsol": {"100 T nm": 0.27, "1000 T nm": 6.7}, "LAK": {"100 T nm": 0.17, "1000 T nm": 6.0}, "HSE06": {"100 T nm": 0.17, "1000 T nm": 6.2}, "r²SCAN with spin–orbit coupling": {"100 T nm": 0.19, "1000 T nm": 5.3}}, "in_r²SCAN_at_100_T_nm": {"field along x": {"current along x": 0.25, "current along y": 1.3, "current along z": 1.3}, "field along y": {"current along x": 1.3, "current along y": 0.26, "current along z": 1.3}, "field along z": {"current along x": 1.5, "current along y": 1.5, "current along z": 0.05}}}, "Fermi_surface": {"r²SCAN": {"rho_lambda_1e-16_ohm_m2": {"along a": 74.9, "along c": 123.0, "mean": 86.1}, "mean_speed_1e5_m_s": 4.21, "ballistic_conductance_1e15_S_m2": {"(0001)": 0.0617, "(10-10)": 0.0919, "(11-20)": 0.0928, "(10-11)": 0.0924}}, "PBEsol": {"rho_lambda_1e-16_ohm_m2": {"along a": 56.6, "along c": 97.2, "mean": 65.8}, "mean_speed_1e5_m_s": 4.04, "ballistic_conductance_1e15_S_m2": {"(0001)": 0.0794, "(10-10)": 0.122, "(11-20)": 0.123, "(10-11)": 0.121}}, "LAK": {"rho_lambda_1e-16_ohm_m2": {"along a": 67.8, "along c": 111.0, "mean": 78.0}, "mean_speed_1e5_m_s": 4.44, "ballistic_conductance_1e15_S_m2": {"(0001)": 0.0687, "(10-10)": 0.102, "(11-20)": 0.103, "(10-11)": 0.102}}, "HSE06": {"rho_lambda_1e-16_ohm_m2": {"along a": 65.4, "along c": 109.0, "mean": 75.4}, "mean_speed_1e5_m_s": 5.14, "ballistic_conductance_1e15_S_m2": {"(0001)": 0.0706, "(10-10)": 0.105, "(11-20)": 0.106, "(10-11)": 0.106}}, "r²SCAN with spin–orbit coupling": {"rho_lambda_1e-16_ohm_m2": {"along a": 73.2, "along c": 121.0, "mean": 84.4}, "mean_speed_1e5_m_s": 4.24, "ballistic_conductance_1e15_S_m2": {"(0001)": 0.0626, "(10-10)": 0.094, "(11-20)": 0.0949, "(10-11)": 0.0944}}}, "at_0_K": {"Hall_coefficient_1e-10_m3_C": {"r²SCAN": {"equal_mean_free_paths": {"field along a": -36.1, "field along c": -14.2, "mean": -28.8}, "equal_relaxation_times": {"field along a": -1.83, "field along c": 13.2, "mean": 3.17}}, "PBEsol": {"equal_mean_free_paths": {"field along a": -19.9, "field along c": -4.11, "mean": -14.6}, "equal_relaxation_times": {"field along a": 0.208, "field along c": 19.9, "mean": 6.78}}, "LAK": {"equal_mean_free_paths": {"field along a": -27.1, "field along c": -6.3, "mean": -20.2}, "equal_relaxation_times": {"field along a": 2.77, "field along c": 22.5, "mean": 9.34}}, "HSE06": {"equal_mean_free_paths": {"field along a": -24.3, "field along c": -4.85, "mean": -17.8}, "equal_relaxation_times": {"field along a": 8.49, "field along c": 26.8, "mean": 14.6}}, "r²SCAN with spin–orbit coupling": {"equal_mean_free_paths": {"field along a": -33.4, "field along c": -11.8, "mean": -26.2}, "equal_relaxation_times": {"field along a": 6.66, "field along c": 22.4, "mean": 11.9}}}, "largest_change_of_a_component_with_finer_meshes_and_sheets_in_r²SCAN": {"equal_mean_free_paths": {"1e-10_m3_C": 0.072, "percent_of_the_largest_component": 0.2}, "equal_relaxation_times": {"1e-10_m3_C": 0.041, "percent_of_the_largest_component": 0.3}}}, "copper_calculated_likewise": {"Hall_coefficient_at_295_K_1e-10_m3_C": {"with_the_phonons'_scattering": {"r²SCAN": -0.399, "PBEsol": -0.389, "RPBE": -0.477}, "equal_mean_free_paths": {"r²SCAN": -0.357, "PBEsol": -0.358, "LAK": -0.35, "HSE06": -0.375}, "equal_relaxation_times": {"r²SCAN": -0.452, "PBEsol": -0.453, "LAK": -0.444, "HSE06": -0.472}}, "transverse_magnetoresistance_at_100_T_nm_percent": {"r²SCAN": 0.027, "PBEsol": 0.027, "LAK": 0.027, "HSE06": 0.028}}, "structure_in_r²SCAN": {"conventional_cell": {"lengths_A": [4.5819, 4.5819, 17.3632], "angles_deg": [90.0, 90.0, 120.0]}, "primitive_vectors_A": [[4.5819, 0.0, 0.0], [-2.291, 3.9681, 0.0], [0.0, 0.0, 17.3632]], "fractional_sites": [["La", 0.0, 0.0, 0.0], ["La", 0.0, 0.0, 0.5], ["La", 0.0, 0.0, 0.25], ["La", 0.0, 0.0, 0.75], ["Zn", 0.3333, 0.6667, 0.1556], ["Zn", 0.6667, 0.3333, 0.6556], ["Zn", 0.6667, 0.3333, 0.8444], ["Zn", 0.3333, 0.6667, 0.3444], ["Sn", 0.3333, 0.6667, 0.617], ["Sn", 0.6667, 0.3333, 0.117], ["Sn", 0.6667, 0.3333, 0.383], ["Sn", 0.3333, 0.6667, 0.883]]}, "notes_on_the_results": {"doubts": ["The mean Hall coefficient's sign depends on the scattering: r²SCAN's for equal paths is the opposite of that for equal times, and so may be wrong."]}, "run_times": ["r²SCAN relaxation of the crystal, with a search for lower electronic states, in our DFT code (12 atoms): 73 s on 32 vCPUs (AMD EPYC).", "r²SCAN Fermi sheets at 295 K, with their orbits in a magnetic field, in our DFT code (12 atoms): 44 s on 16 vCPUs (AMD EPYC).", "r²SCAN Fermi sheets at 0 K, with their orbits in a magnetic field, in our DFT code, 2 runs (12 atoms): 20 to 51 s each on 16 vCPUs (AMD EPYC, AMD EPYC 9755).", "PBEsol Fermi sheets at 295 K, with their orbits in a magnetic field, in our DFT code (12 atoms): 80 s on 16 vCPUs (AMD EPYC).", "PBEsol Fermi sheets at 0 K, with their orbits in a magnetic field, in our DFT code (12 atoms): 25 s on 16 vCPUs (AMD EPYC 9755).", "LAK Fermi sheets at 295 K, with their orbits in a magnetic field, in our DFT code (12 atoms): 167 s on 16 vCPUs (Intel Xeon).", "LAK Fermi sheets at 0 K, with their orbits in a magnetic field, in our DFT code (12 atoms): 36 s on 16 vCPUs (AMD EPYC 9755).", "HSE06 Fermi sheets at 295 K, with their orbits in a magnetic field, in our DFT code (12 atoms): 238 s on 16 vCPUs (Intel Xeon).", "HSE06 Fermi sheets at 0 K, with their orbits in a magnetic field, in our DFT code (12 atoms): 104 s on 16 vCPUs (Intel Xeon).", "r²SCAN with spin–orbit coupling Fermi sheets at 295 K, with their orbits in a magnetic field, in our DFT code, in which at least one calculation stopped for want of memory: 586 s on 16 vCPUs (Intel Xeon).", "r²SCAN with spin–orbit coupling Fermi sheets at 295 K, with their orbits in a magnetic field, in our DFT code (12 atoms): 81 s on 16 vCPUs (AMD EPYC).", "r²SCAN with spin–orbit coupling Fermi sheets at 0 K, with their orbits in a magnetic field, in our DFT code (12 atoms): 164 s on 16 vCPUs (Intel Xeon).", "r²SCAN with spin–orbit coupling Fermi sheets at 295 K, for the sum over their triangles, in our DFT code (12 atoms): 100 s on 16 vCPUs (AMD EPYC)."]}